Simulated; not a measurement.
{"formula": "MgAu3Zn3", "space_group": "R-3", "property": "Bader charges", "method": {"name": "r²SCAN, with Bader's analysis of the density", "program": "our DFT code", "known_error": "In our tests on over 100 crystals, our DFT code's and VASP's mean charges of an element differed by 0.01 e in the median, and by about 0.3 e at most, in perchlorates, where our DFT code's match a calculation with all the electrons."}, "notes": ["A Bader charge is not an oxidation state: in a salt it's usually smaller, and in an alloy it also counts how the atoms share the space.", "Our own script averages the atoms' charges, and gives any maximum of the density on a bond between two like atoms of a non-metal or metalloid to those atoms.", "Electrons between the atoms, as in an electride, count as an atom's unless the density has a maximum there.", "The values leave out spin–orbit coupling."], "structure": {"cell": {"a": 6.819, "c": 17.959}, "sites": [["Mg", "6c", 0, 0, 0.1637], ["Au", "18f", 0.0083, 0.2588, 0.5637], ["Zn", "18f", 0.0221, 0.413, 0.3754]], "relaxed_in": "r²SCAN", "starting_structure": "a calculated one from the Alexandria database"}, "values": {"mean_charges_e": {"Mg": 1.61, "Au": -0.94, "Zn": 0.4}, "mean_basin_volumes_Å3": {"Mg": 6.1, "Au": 23.7, "Zn": 14.5}}, "ground_state": {"method": "r²SCAN", "program": "our DFT code", "energy_above_hull_meV_per_atom": 22, "magnetic_order": "none"}, "run_times": {"this_property": ["Our DFT code, r²SCAN single point with Bader charges (14 atoms, 432 k-points): 24 s on 16 vCPUs (Intel Xeon)."]}}